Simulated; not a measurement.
{"formula": "Ca2Sb2O7", "space_group": "Imma", "property": "point defect", "of": {"defect": "F on O's site", "site": ["O", "8h", 0, 0.0938, 0.2713]}, "method": {"name": "HSE06 supercell at one k-point, with the atoms held where r²SCAN left them after a search in PBEsol, and corrected for its size", "program": "VASP 6.6.1, with our DFT code for the band gap and the permittivities, and pydefect 0.10.1 for the correction", "known_error": "Twenty donors' levels were 0.13 eV from measured ones on average, but the eight deeper than 0.1 eV were 0.3 off and the worst 1.2."}, "notes": ["VASP then ran HSE06 on three of the defect's structures and on the perfect cell, with the atoms held. Those are the states that were stable in r²SCAN or might become so, and the hybrid hasn't tested any other charge. The valence-band top is the perfect cell's highest level, moved by r²SCAN's step from its k-point to the true top, and the gap of 3.8 eV is HSE06's by our DFT code. These values leave out spin–orbit coupling, which hardly changes the ground state's gap.", "Only the nearest neighbours are listed, so longer bonds may be left out.", "The remaining notes are on the crystal's structure and ground state.", "The gap in r²SCAN is typically 20 to 30% too narrow, by our tests."], "caution": "Some of these results are doubtful; see the notes after them.", "values": {"host_band_gap_eV": 3.78, "stable_charges": null, "transition_levels": [{"charges": "+1/-1", "above_valence_band_eV": null, "below_conduction_band_eV": null}]}, "structure": {"cell": {"a": 7.314, "b": 10.228, "c": 7.479}, "sites": [["Ca", "4a", 0, 0, 0], ["Ca", "4c", 0.25, 0.25, 0.25], ["Sb", "4b", 0, 0, 0.5], ["Sb", "4d", 0.25, 0.25, 0.75], ["O", "4e", 0, 0.25, 0.8472], ["O", "8h", 0, 0.0938, 0.2713], ["O", "16j", 0.2086, 0.1182, 0.5634]], "relaxed_in": "r²SCAN", "starting_structure": "a calculated one from the Materials Project"}, "ground_state": {"method": "r²SCAN", "program": "our DFT code", "energy_above_hull_meV_per_atom": 0, "magnetic_order": "none"}, "notes_on_the_results": {"notes": ["Charges from +1 to −1 were calculated, in a supercell of 88 atoms whose images lie 10.5 Å apart. There, at one mean-value k-point, away from Γ, VASP relaxed 13 defect structures with PBEsol, and then, with r²SCAN, the best at each charge that the defect held. A relaxation stops, often at its first step in the second functional, once it is predicted to gain under 4 meV more in the first or 8 meV in the second, and that gain is counted. One that runs out of steps may have up to 50 meV left. The size correction (after Kumagai and Oba) uses a static permittivity of 12 to 21 by axis. Of three sites it is on the one that is lowest at a charge of +1, by 0.73 and 1.01 eV in PBEsol. Its other charges were started only there, and on another site its levels may differ.", "As the Fermi level rises through the gap, the defect's charge seems to go from +1 to −1. (+1/−1) isn't settled: at a charge of 0, the study in r²SCAN, with self-interaction taken out, traps its electron, and the hybrid binds it less than that study does, and by under 0.6 eV if at all, on a structure from that study. Whatever that state's energy, the charges +1 and −1 cross 3.33 eV above the valence-band top and 0.45 eV below the conduction-band bottom, so the donor level is at least that deep. The charge of −1 may not be stable at all, since the state at a charge of 0 may lie lower.", "Counting from the valence-band top, the study from r²SCAN's energies, in the same gap, has (+1/0) at 3.07 eV; (0/−1) unsettled at 3.60 eV. That study's energy at a charge of 0 isn't plain r²SCAN's, whose self-interaction tends to spread a carrier. The trapped electron's energy is taken from its orbital, as calculated in the same structure without that carrier. Not all of that study's levels are settled.", "At a charge of +1, it has 1 Sb at 2.17 Å, 3 Ca at 2.28 to 2.56 Å and 2 O at 2.63 Å, where O had 1 Sb at 1.96 Å, 3 Ca at 2.24 to 2.43 Å and 2 O at 2.68 Å. At a charge of −1, it has 3 Ca at 2.21 Å, where O had 1 Sb at 1.96 Å and 3 Ca at 2.24 to 2.43 Å (of which 1 Sb is now 2.83 Å away), and lies 0.8 Å off the site.", "With self-interaction taken out, the study in r²SCAN traps an electron 0.71 eV from the conduction-band bottom, at a charge of 0. Methods can differ by half an eV or more on such a carrier, even on one structure.", "These further numbers aren't settled. A state at a charge of 0 isn't counted, since a carrier is bound less than in r²SCAN with its self-interaction taken out. If it is counted, then by HSE06's own states, at +1, 0 and −1, the metastable (+1/0) lies 0.16 eV below the conduction-band bottom.", "HSE06 often makes so wide a gap too narrow, by a few tenths of an eV or, in the widest, by over 2 eV, so levels may lie further from one edge or both than is given, and one just inside the true gap may be missed.", "The remaining notes are on the crystal's structure and ground state.", "Only estimates put some other structures of this formula higher, so one may still be lower. They rest partly on a stored DFT result in our DFT code's r²SCAN+rVV10, shifted by a fit to the scale of our DFT code's r²SCAN, and partly on structures that a learned potential relaxed, and DFT didn't."]}, "run_times": {"this_property": ["Our DFT code, r²SCAN single point (22 atoms, 45 k-points): 6 s on 4 vCPUs (Intel Xeon 6975P-C).", "Our DFT code, HSE06 single point with band energies (22 atoms, 45 k-points, bands at 2 k-points): 1.9 min on 16 vCPUs (AMD EPYC).", "Our DFT code, r²SCAN single point with band energies (22 atoms, 4×4×4 k-mesh, bands at 4 k-points): 14 s on 4 vCPUs (Intel Xeon 6975P-C).", "Our DFT code, r²SCAN DFPT Γ-point phonons, permittivity and Born charges with their ground state (22 atoms, 45 k-points, further k-points of its own for the field's response): 55 s on 16 vCPUs (AMD EPYC).", "pydefect, finite-size charge corrections, 17 runs: 2 to 4 s each on 4 vCPUs, summing to 43 s.", "Its runs, timed or not, include those on the perfect crystal, and the semilocal search for the defect's structures."]}}